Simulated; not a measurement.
{"formula": "Sc3RhPd2Sn3", "space_group": "P-62m", "property": "band gap", "method": {"name": "HSE06, without phonons or spin–orbit coupling", "program": "dft", "known_error": "In our tests HSE06 closed several narrow gaps, of up to 0.3 eV, and an optical one of 0.75 eV. A zero can also be false where the real crystal has a lower symmetry."}, "structure": {"cell": {"a": 7.528, "c": 3.504}, "sites": [["Sc", "3f", 0.39, 0, 0], ["Rh", "1a", 0, 0, 0], ["Pd", "2d", "1/3", "2/3", 0.5], ["Sn", "3g", 0.7266, 0, 0.5]], "relaxed_in": "r²SCAN", "starting_structure": "a calculated one from the Open Quantum Materials Database"}, "values": {"band_gap_eV": 0.0, "band_gap_with_spin_orbit_eV": null}, "ground_state": {"method": "r²SCAN", "program": "dft", "energy_above_hull_meV_per_atom": 0, "band_gap_eV": 0.0, "band_gap_with_spin_orbit_eV": 0.0, "magnetic_order": "none"}, "notes_on_the_results": {"notes": ["HSE06 with spin–orbit coupling wasn't run, since so plain a metal would have no gap with it either."]}, "run_times": {"this_property": ["HSE06 single point with band energies (9 atoms, 128 k-points, bands at 5 k-points): 36 s on 16 vCPUs (AMD EPYC)."]}}